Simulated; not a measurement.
{"series": "β-Hydride elimination from NHEt in MCl2(NHEt), in the gas", "what_changes": "the central atom, M", "about": "These values are gathered from the members' own records, and the series may have further members that aren't given here. A pair of members is compared in the methods that have both. The methods disagree on it if two put it in opposite orders, each by more than any stated margin, and it's otherwise too close to tell if one is within that margin. Signs are counted likewise. A percentage is null where the mean size is within the margin. Agreement between methods doesn't show that they're right.", "quantities": [{"quantity": "the reaction's enthalpy at 298 K, in kJ/mol", "methods_and_checks": ["Single points, in Gaussian bases, on PBE0-D3(BJ) structures, with shared vibrational and spin–orbit terms. CCSD(T) is in a triple-zeta basis, with MP2's correction to quadruple zeta. A member may never have been made. The check that follows covers only the members that are marked as within it. On 16 measured enthalpies of reductive elimination (of H2, CH4, SiH4 or a halogen, mostly from groups 13 and 14), ωB97M-V is off by a mean of 11 kJ/mol (3.7%), and passes the marks that were set beforehand."], "members": [{"member": "BCl2(NHEt)", "ωB97M-V": 223.5, "PBE0-D3(BJ)": 234.7, "r²SCAN-D4": 226.0, "ωB97M(2)": 224.3, "CCSD(T)": 219.1}, {"member": "AlCl2(NHEt)", "ωB97M-V": 178.9, "PBE0-D3(BJ)": 187.8, "r²SCAN-D4": 184.5, "ωB97M(2)": 180.0, "CCSD(T)": 179.1}, {"member": "GaCl2(NHEt)", "ωB97M-V": 121.5, "PBE0-D3(BJ)": 132.4, "r²SCAN-D4": 126.1, "ωB97M(2)": 127.6, "CCSD(T)": 127.6}, {"member": "InCl2(NHEt)", "ωB97M-V": 86.4, "PBE0-D3(BJ)": 97.3, "r²SCAN-D4": 92.1, "ωB97M(2)": 93.2, "CCSD(T)": 92.2}], "agreement": {"margin": 4.0, "all methods": {"on_each_member's_sign": {"agree": 4, "disagree": 0}, "on_each_pair's_order": {"agree": 6, "disagree": 0}}, "PBE0-D3(BJ) against ωB97M-V": {"on_each_member's_sign": {"agree": 4, "disagree": 0}, "on_each_pair's_order": {"agree": 6, "disagree": 0}, "mean_difference": 10.5, "mean_absolute_difference_as_percent_of_the_mean_size": 6.9, "mean_absolute_difference_in_changes_between_members_as_percent_of_their_mean_size": 1.5}, "r²SCAN-D4 against ωB97M-V": {"on_each_member's_sign": {"agree": 4, "disagree": 0}, "on_each_pair's_order": {"agree": 6, "disagree": 0}, "mean_difference": 4.6, "mean_absolute_difference_as_percent_of_the_mean_size": 3.0, "mean_absolute_difference_in_changes_between_members_as_percent_of_their_mean_size": 2.3}, "ωB97M(2) against ωB97M-V": {"on_each_member's_sign": {"agree": 4, "disagree": 0}, "on_each_pair's_order": {"agree": 6, "disagree": 0}, "mean_difference": 3.7, "mean_absolute_difference_as_percent_of_the_mean_size": 2.4, "mean_absolute_difference_in_changes_between_members_as_percent_of_their_mean_size": 4.9}, "CCSD(T) against ωB97M-V": {"on_each_member's_sign": {"agree": 4, "disagree": 0}, "on_each_pair's_order": {"agree": 6, "disagree": 0}, "mean_difference": 1.92, "mean_absolute_difference_as_percent_of_the_mean_size": 2.7, "mean_absolute_difference_in_changes_between_members_as_percent_of_their_mean_size": 7.9}}}, {"quantity": "the saddle point's enthalpy over the separate reactants at 298 K, in kJ/mol", "methods_and_checks": ["Single points, in Gaussian bases, on PBE0-D3(BJ) structures, with shared vibrational and spin–orbit terms. CCSD(T) is in a triple-zeta basis, with MP2's correction to quadruple zeta. A member may never have been made. The check that follows covers only the members that are marked as within it. A check on 9 measured activation energies (of β-hydride elimination from alkyls of B, Al and Ga, and of the decay of SiH4, Si2H6 and GeH4) missed its marks, as only 5 gave a saddle in PBE0. With ωB97M-V added for such saddles, 9 of the same cases give one, and ωB97M-V is off by a mean of 10 kJ/mol (6.3%), and most on Si2H6, whose saddle lies under its products. Its changes between like molecules are 83% off, and too few are clear for a verdict."], "members": [{"member": "BCl2(NHEt)", "ωB97M-V": 240.0, "PBE0-D3(BJ)": 235.1, "r²SCAN-D4": 230.2, "ωB97M(2)": 245.4, "CCSD(T)": 246.6}, {"member": "AlCl2(NHEt)", "note": "In enthalpy the saddle lies below the separate products, so parting those takes more than this barrier.", "ωB97M-V": 143.5, "PBE0-D3(BJ)": 135.8, "r²SCAN-D4": 126.0, "ωB97M(2)": 148.0, "CCSD(T)": 148.8}, {"member": "GaCl2(NHEt)", "ωB97M-V": 161.3, "PBE0-D3(BJ)": 156.1, "r²SCAN-D4": 145.3, "ωB97M(2)": 164.4, "CCSD(T)": 163.9}, {"member": "InCl2(NHEt)", "ωB97M-V": 145.3, "PBE0-D3(BJ)": 142.7, "r²SCAN-D4": 132.1, "ωB97M(2)": 148.1, "CCSD(T)": 149.5}], "agreement": {"margin": 4.0, "all methods": {"on_each_member's_sign": {"agree": 4, "disagree": 0}, "on_each_pair's_order": {"agree": 5, "disagree": 0, "too_close_to_tell": 1}}, "PBE0-D3(BJ) against ωB97M-V": {"on_each_member's_sign": {"agree": 4, "disagree": 0}, "on_each_pair's_order": {"agree": 5, "disagree": 0, "too_close_to_tell": 1}, "mean_difference": -5.1, "mean_absolute_difference_as_percent_of_the_mean_size": 3.0, "mean_absolute_difference_in_changes_between_members_as_percent_of_their_mean_size": 5.1}, "r²SCAN-D4 against ωB97M-V": {"on_each_member's_sign": {"agree": 4, "disagree": 0}, "on_each_pair's_order": {"agree": 5, "disagree": 0, "too_close_to_tell": 1}, "mean_difference": -14.1, "mean_absolute_difference_as_percent_of_the_mean_size": 8.2, "mean_absolute_difference_in_changes_between_members_as_percent_of_their_mean_size": 8.5}, "ωB97M(2) against ωB97M-V": {"on_each_member's_sign": {"agree": 4, "disagree": 0}, "on_each_pair's_order": {"agree": 5, "disagree": 0, "too_close_to_tell": 1}, "mean_difference": 3.95, "mean_absolute_difference_as_percent_of_the_mean_size": 2.3, "mean_absolute_difference_in_changes_between_members_as_percent_of_their_mean_size": 3.0}, "CCSD(T) against ωB97M-V": {"on_each_member's_sign": {"agree": 4, "disagree": 0}, "on_each_pair's_order": {"agree": 5, "disagree": 0, "too_close_to_tell": 1}, "mean_difference": 4.67, "mean_absolute_difference_as_percent_of_the_mean_size": 2.7, "mean_absolute_difference_in_changes_between_members_as_percent_of_their_mean_size": 4.3}}}]}